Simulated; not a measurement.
{"material": "PtSn on BeTe(110)", "family": "metallic compounds on III–V and II–VI semiconductors", "design": {"semiconductor": "BeTe", "face": "(110)", "contact": "PtSn"}, "name": "PtSn on BeTe(110)", "semiconductor": "BeTe", "semiconductor_face": "(110)", "contact": "PtSn", "contact_structure": "relaxed from COD 1539840", "contact_space_group": "P6_3/mmc", "spin": "none, so any magnetic order is left out", "terminating_element": null, "segregated_element": null, "method": "Periodic cells of alternating semiconductor and contact, each with two interfaces and its own orientation of the contact, which takes the strain. The learned potential PET-MAD chose each cell's endings and arrangement. Our DFT code then relaxed all but the semiconductor's middle in r²SCAN (PAW, 480 eV). A barrier joins r²SCAN's Fermi level to the bulk's HSE06 band edges through the electrostatic potential in that middle, with spin–orbit coupling in the valence edge. It and the interface energy are means of the cell's two interfaces. The interface energy is against the bulk semiconductor and the strained contact, whose strain energy is the learned potential's, at the chemical potentials given, which are in the middle of any range that is left free, and against the pure element for any added atoms. That with no reservoir has each cell at the potentials that favour it least, of those that the two crystals allow. A relaxation has settled once its forces are under 0.12 eV/Å and the next step promises under 0.03 eV, or once they are under 0.35 eV/Å and two steps have gained under 0.03 eV.", "check_against_measurements": {"summary": "This method failed its comparison with measurements on such contacts. Against 47 published barriers of cleanly laid contacts on III–V crystals, nearly all pure metals and two on an antimony-covered face, it was 0.30 eV off (root mean square), and 0.19 eV too low on average. The difference between two contacts on one crystal was 0.22 eV off, which is worse than the 0.17 eV of predicting none, though the difference between two semiconductors under one metal did beat that. These compounds, the ordered alloys and interface energies are unchecked. So these values are this method's, and aren't known to be a real contact's.", "properties": {}}, "notes": ["every interface is clean and at 0 K; the search lets the outer 3 to 4 Å of each crystal mix, which for a reactive metal can take up most or all of the contact, as that may be only 11 Å thick", "the search is short and can miss the lowest arrangement, and the barriers have no image lowering or band bending", "the k-mesh is shifted to leave out the zone's centre, so states at a band's very edge aren't sampled; a negative barrier means that the Fermi level lies in the band, and its size is rough", "VASP supplied the band edges' small steps from the k-mesh to the true extrema, and the spin–orbit shift", "the comparison with measurements above has no II–VI crystal; in a separate one, electron barriers on ZnS, ZnTe and CdTe were nearly 0.4 eV too low"], "electron_barrier_eV": 2.05, "hole_barrier_eV": 0.36, "hse06_band_gap_eV": 2.41, "interface_energy_J_per_m2": 0.97, "interface_energy_with_no_reservoir_J_per_m2": 1.36, "values_are": "means over the cells", "cells_without_a_result": 0, "barrier_standard_error_eV": 0.19, "barrier_standard_error_is": "from these cells' scatter", "chemical_potentials_against_the_elements_eV": {"Be": -0.47, "Te": -0.47, "Pt": -0.67, "Sn": -0.67}, "cells": [{"contact_face": "(10-10)", "contact_strains_percent": [3.4, -3.3], "area_angstrom2": 45.3, "formula": "Be28Pt18Sn16Te28", "electron_barrier_eV": 2.24, "hole_barrier_eV": 0.17, "interface_energy_J_per_m2": 0.92, "k_mesh": [4, 4, 1], "largest_force_eV_per_angstrom": 0.047, "relaxation_settled": true, "thickest_mixed_layer_angstrom": 1.0, "contact_atoms": 34, "contact_atoms_over_3.6_angstrom_from_the_semiconductors": 20, "structure_from_the_learned_potential": {"lattice_angstrom": [[4.002, 5.66, 0.0], [-4.002, 5.66, 0.0], [-0.026, -5.662, 43.43]], "species": ["Sn", "Sn", "Pt", "Pt", "Pt", "Pt", "Sn", "Sn", "Be", "Be", "Pt", "Te", "Te", "Te", "Te", "Be", "Be", "Be", "Be", "Te", "Te", "Te", "Te", "Be", "Be", "Te", "Te", "Be", "Be", "Te", "Te", "Be", "Be", "Te", "Te", "Be", "Be", "Te", "Te", "Be", "Be", "Te", "Te", "Be", "Be", "Te", "Te", "Be", "Be", "Te", "Te", "Be", "Be", "Be", "Be", "Te", "Te", "Be", "Be", "Te", "Te", "Te", "Te", "Pt", "Be", "Be", "Sn", "Sn", "Pt", "Pt", "Pt", "Pt", "Sn", "Sn", "Sn", "Sn", "Pt", "Pt", "Pt", "Pt", "Sn", "Sn", "Sn", "Sn", "Pt", "Pt", "Pt", "Pt", "Sn", "Sn"], "cartesian_positions_angstrom": [[0.004, 4.213, -16.528], [0.002, 9.87, -16.528], [2.003, 5.68, -15.371], [-2.0, 5.623, -15.359], [-2.0, 8.491, -15.289], [2.002, 8.461, -15.156], [-0.053, 6.984, -13.994], [0.059, 1.325, -13.996], [2.003, 4.504, -13.487], [-2.003, 4.249, -13.415], [-2.0, 8.167, -12.472], [0.003, 10.103, -11.998], [-0.004, 4.44, -11.999], [2.003, 7.19, -10.103], [-1.998, 7.042, -10.023], [0.078, 5.748, -9.902], [3.927, 5.749, -9.9], [2.002, 8.458, -8.049], [-2.0, 8.509, -8.026], [0.001, 4.241, -7.989], [0.002, 9.9, -7.988], [-2.001, 7.075, -6.004], [2.001, 7.075, -6.004], [-4.002, 5.66, -6.004], [0.0, 5.66, -6.004], [0.0, 9.905, -4.002], [0.0, 4.245, -4.002], [-2.001, 8.49, -4.002], [-2.001, 2.83, -4.002], [-2.001, 7.075, -2.001], [2.001, 7.075, -2.001], [0.0, 0.0, -2.001], [0.0, 5.66, -2.001], [0.0, 9.905, 0.0], [0.0, 4.245, 0.0], [2.001, 2.83, 0.0], [-2.001, 2.83, 0.0], [-2.001, 7.075, 2.001], [2.001, 7.075, 2.001], [-4.002, 5.66, 2.001], [0.0, 5.66, 2.001], [0.0, 9.905, 4.002], [0.0, 4.245, 4.002], [2.001, 2.83, 4.002], [-2.001, 2.83, 4.002], [-2.001, 7.075, 6.004], [2.001, 7.075, 6.004], [-4.002, 5.66, 6.004], [0.0, 5.66, 6.004], [-0.002, 4.254, 8.004], [-0.001, 9.909, 8.019], [-2.013, 8.495, 8.004], [2.007, 8.495, 8.004], [-0.004, 11.343, 10.035], [-0.004, 5.636, 10.053], [-2.006, 7.077, 9.99], [1.999, 7.076, 9.99], [1.918, 2.926, 11.905], [-1.931, 2.921, 11.907], [-0.004, 9.875, 12.03], [-0.008, 4.363, 12.107], [1.989, 7.273, 14.004], [-2.01, 7.278, 14.005], [-0.01, 11.004, 14.48], [-0.01, 7.086, 15.421], [-0.009, 1.682, 15.495], [-2.069, 4.16, 16.0], [2.045, 4.162, 16.0], [-0.014, 5.636, 17.16], [-0.014, 11.329, 17.299], [-0.016, 8.459, 17.364], [-0.014, 2.856, 17.381], [-2.014, 7.045, 18.54], [1.988, 7.05, 18.54], [-0.014, 10.012, 19.676], [-0.018, 4.328, 19.714], [-2.002, 8.544, 20.887], [1.965, 8.545, 20.893], [-2.014, 5.721, 20.946], [1.977, 5.723, 20.939], [-0.016, 7.13, 22.168], [-0.017, 1.482, 22.15], [1.983, 4.3, 23.272], [-2.021, 4.31, 23.29], [-0.015, 2.888, 24.493], [-0.027, 8.55, 24.499], [-0.04, 11.374, 24.547], [-0.005, 5.712, 24.552], [-2.022, 7.154, 25.729], [1.983, 7.18, 25.764]]}, "structure_relaxed_in_r2scan": {"lattice_angstrom": [[4.002, 5.66, 0.0], [-4.002, 5.66, 0.0], [-0.028, -5.642, 43.413]], "species": ["Sn", "Sn", "Pt", "Pt", "Pt", "Pt", "Sn", "Sn", "Be", "Be", "Pt", "Te", "Te", "Te", "Te", "Be", "Be", "Be", "Be", "Te", "Te", "Te", "Te", "Be", "Be", "Te", "Te", "Be", "Be", "Te", "Te", "Be", "Be", "Te", "Te", "Be", "Be", "Te", "Te", "Be", "Be", "Te", "Te", "Be", "Be", "Te", "Te", "Be", "Be", "Te", "Te", "Be", "Be", "Be", "Be", "Te", "Te", "Be", "Be", "Te", "Te", "Te", "Te", "Pt", "Be", "Be", "Sn", "Sn", "Pt", "Pt", "Pt", "Pt", "Sn", "Sn", "Sn", "Sn", "Pt", "Pt", "Pt", "Pt", "Sn", "Sn", "Sn", "Sn", "Pt", "Pt", "Pt", "Pt", "Sn", "Sn"], "cartesian_positions_angstrom": [[0.004, 4.18, -16.501], [-0.0, 9.844, -16.489], [1.997, 5.691, -15.362], [-1.992, 5.61, -15.366], [-2.0, 8.467, -15.262], [2.002, 8.442, -15.155], [-0.063, 6.968, -13.986], [0.068, 1.298, -13.991], [2.003, 4.483, -13.5], [-2.002, 4.217, -13.42], [-2.002, 8.14, -12.462], [-0.0, 10.117, -12.011], [0.001, 4.457, -12.013], [2.001, 7.173, -10.064], [-2.001, 7.045, -9.993], [0.064, 5.751, -9.885], [3.94, 5.752, -9.883], [2.001, 8.47, -8.024], [-2.001, 8.517, -8.007], [-0.001, 4.24, -7.988], [0.001, 9.901, -7.987], [-2.001, 7.075, -6.004], [2.001, 7.075, -6.004], [-4.002, 5.66, -6.004], [0.0, 5.66, -6.004], [0.0, 9.905, -4.002], [0.0, 4.245, -4.002], [-2.001, 8.49, -4.002], [-2.001, 2.83, -4.002], [-2.001, 7.075, -2.001], [2.001, 7.075, -2.001], [0.0, 0.0, -2.001], [0.0, 5.66, -2.001], [0.0, 9.905, 0.0], [0.0, 4.245, 0.0], [2.001, 2.83, 0.0], [-2.001, 2.83, 0.0], [-2.001, 7.075, 2.001], [2.001, 7.075, 2.001], [-4.002, 5.66, 2.001], [0.0, 5.66, 2.001], [0.0, 9.905, 4.002], [0.0, 4.245, 4.002], [2.001, 2.83, 4.002], [-2.001, 2.83, 4.002], [-2.001, 7.075, 6.004], [2.001, 7.075, 6.004], [-4.002, 5.66, 6.004], [0.0, 5.66, 6.004], [-0.003, 4.254, 8.003], [-0.003, 9.912, 8.025], [-2.01, 8.498, 7.996], [2.004, 8.498, 7.996], [-0.006, 11.357, 10.023], [-0.006, 5.647, 10.027], [-2.005, 7.08, 9.988], [1.993, 7.08, 9.989], [1.93, 2.929, 11.887], [-1.947, 2.928, 11.89], [-0.008, 9.884, 12.007], [-0.009, 4.35, 12.069], [1.991, 7.298, 14.022], [-2.014, 7.299, 14.021], [-0.014, 10.982, 14.476], [-0.013, 7.061, 15.431], [-0.011, 1.667, 15.511], [-2.08, 4.15, 16.0], [2.053, 4.142, 16.003], [-0.014, 5.626, 17.168], [-0.016, 11.311, 17.276], [-0.008, 8.454, 17.379], [-0.02, 2.874, 17.376], [-2.018, 7.028, 18.504], [1.989, 7.026, 18.516], [-0.013, 9.997, 19.666], [-0.018, 4.322, 19.716], [-1.995, 8.529, 20.849], [1.965, 8.527, 20.888], [-2.022, 5.724, 20.942], [1.99, 5.722, 20.949], [-0.02, 7.117, 22.168], [-0.011, 1.503, 22.143], [1.978, 4.287, 23.261], [-2.017, 4.334, 23.286], [-0.024, 2.894, 24.487], [-0.015, 8.552, 24.479], [-0.04, 11.358, 24.54], [0.002, 5.699, 24.58], [-2.022, 7.154, 25.711], [1.985, 7.169, 25.761]]}}, {"contact_face": "(10-10)", "contact_strains_percent": [3.4, -3.3], "area_angstrom2": 68.0, "formula": "Be40Pt30Sn24Te39", "electron_barrier_eV": 1.85, "hole_barrier_eV": 0.55, "interface_energy_J_per_m2": 1.02, "k_mesh": [4, 4, 1], "largest_force_eV_per_angstrom": 0.047, "relaxation_settled": true, "thickest_mixed_layer_angstrom": 0.0, "contact_atoms": 54, "contact_atoms_over_3.6_angstrom_from_the_semiconductors": 32, "structure_from_the_learned_potential": {"lattice_angstrom": [[4.002, 5.66, 0.0], [-8.005, 5.66, 0.0], [-0.115, -2.904, 42.246]], "species": ["Sn", "Sn", "Sn", "Sn", "Sn", "Sn", "Pt", "Pt", "Pt", "Pt", "Pt", "Pt", "Be", "Be", "Te", "Be", "Be", "Te", "Te", "Te", "Be", "Te", "Te", "Be", "Be", "Be", "Be", "Be", "Te", "Te", "Te", "Te", "Te", "Te", "Be", "Be", "Be", "Te", "Te", "Te", "Be", "Be", "Be", "Te", "Te", "Te", "Be", "Be", "Be", "Te", "Te", "Te", "Be", "Be", "Be", "Te", "Te", "Te", "Be", "Be", "Be", "Te", "Te", "Te", "Be", "Be", "Be", "Te", "Te", "Te", "Be", "Be", "Be", "Te", "Te", "Te", "Be", "Be", "Be", "Be", "Be", "Be", "Te", "Te", "Te", "Te", "Te", "Be", "Be", "Te", "Be", "Pt", "Pt", "Pt", "Pt", "Pt", "Pt", "Sn", "Sn", "Sn", "Sn", "Sn", "Sn", "Pt", "Pt", "Pt", "Pt", "Pt", "Pt", "Sn", "Sn", "Sn", "Sn", "Sn", "Sn", "Pt", "Pt", "Pt", "Pt", "Pt", "Pt", "Sn", "Sn", "Sn", "Sn", "Sn", "Sn", "Pt", "Pt", "Pt", "Pt", "Pt", "Pt"], "cartesian_positions_angstrom": [[-0.372, 1.853, -16.402], [-1.682, 5.642, -16.311], [-3.021, 9.349, -16.302], [0.213, 8.367, -15.209], [1.608, 4.582, -15.168], [-5.079, 6.477, -15.176], [0.889, 2.271, -14.019], [-1.724, 1.436, -14.02], [-2.916, 5.274, -14.014], [-1.791, 9.651, -13.934], [-4.413, 8.646, -13.818], [-0.296, 6.098, -13.769], [-1.348, 3.644, -13.468], [-2.291, 7.426, -13.436], [-3.885, 11.07, -12.679], [0.974, 7.523, -12.222], [-5.907, 8.479, -12.1], [-4.023, 4.112, -11.9], [0.179, 4.313, -11.74], [-2.029, 7.084, -10.102], [-7.968, 5.804, -10.112], [-5.898, 7.134, -10.033], [1.956, 7.069, -9.976], [-3.95, 5.647, -9.926], [-0.073, 5.722, -9.755], [-2.026, 8.438, -8.066], [-5.955, 8.523, -8.001], [-2.028, 2.845, -7.986], [-3.967, 9.953, -8.107], [-4.029, 4.219, -7.976], [-0.003, 4.198, -7.917], [-2.001, 7.075, -6.004], [-6.004, 7.075, -6.004], [-2.001, 1.415, -6.004], [-4.002, 5.66, -6.004], [-8.005, 5.66, -6.004], [0.0, 5.66, -6.004], [-4.002, 4.245, -4.002], [-4.002, 9.905, -4.002], [0.0, 4.245, -4.002], [-2.001, 8.49, -4.002], [-6.004, 8.49, -4.002], [-2.001, 2.83, -4.002], [-2.001, 7.075, -2.001], [-6.004, 7.075, -2.001], [-2.001, 1.415, -2.001], [-4.002, 5.66, -2.001], [-8.005, 5.66, -2.001], [0.0, 5.66, -2.001], [-4.002, 4.245, 0.0], [-4.002, 9.905, 0.0], [0.0, 4.245, 0.0], [-2.001, 8.49, 0.0], [-6.004, 8.49, 0.0], [-2.001, 2.83, 0.0], [-2.001, 7.075, 2.001], [-6.004, 7.075, 2.001], [-2.001, 1.415, 2.001], [-4.002, 5.66, 2.001], [-8.005, 5.66, 2.001], [0.0, 5.66, 2.001], [-4.002, 4.245, 4.002], [-4.002, 9.905, 4.002], [0.0, 4.245, 4.002], [-2.001, 8.49, 4.002], [-6.004, 8.49, 4.002], [-2.001, 2.83, 4.002], [-2.001, 7.075, 6.004], [-6.004, 7.075, 6.004], [-2.001, 1.415, 6.004], [-4.002, 5.66, 6.004], [-8.005, 5.66, 6.004], [0.0, 5.66, 6.004], [-4.016, 4.226, 7.966], [-4.024, 9.884, 7.975], [0.035, 4.276, 8.079], [-1.976, 2.883, 7.978], [-2.021, 8.489, 7.99], [-6.015, 8.432, 8.07], [-4.098, 5.682, 9.896], [-3.984, 11.342, 9.924], [0.031, 5.801, 10.03], [-2.047, 7.04, 9.977], [2.068, 7.161, 9.989], [-6.044, 7.087, 10.118], [-4.067, 9.741, 11.795], [-4.12, 4.215, 11.899], [-2.055, 2.816, 12.045], [-2.067, 8.309, 12.103], [0.082, 5.347, 12.569], [-6.474, 7.331, 13.421], [-0.508, 3.002, 13.746], [2.175, 3.859, 13.845], [-4.498, 5.975, 13.911], [-1.817, 6.857, 13.901], [0.865, 7.721, 13.911], [-7.14, 5.228, 13.975], [-3.8, 8.253, 15.095], [-2.553, 4.438, 15.085], [2.86, 6.441, 15.125], [0.907, 3.623, 16.207], [-5.821, 5.573, 16.252], [-0.521, 7.422, 16.246], [-3.857, 4.121, 17.484], [-5.155, 7.877, 17.547], [1.514, 5.996, 17.454], [-1.154, 5.02, 17.372], [-2.519, 8.842, 17.457], [0.17, 1.325, 17.517], [-1.854, 2.71, 18.706], [-3.124, 6.459, 18.704], [-4.496, 10.265, 18.72], [0.156, 5.525, 19.798], [-1.187, 9.304, 19.837], [-6.508, 7.417, 19.876], [-4.504, 5.999, 21.083], [2.167, 4.12, 21.074], [0.826, 7.888, 21.063], [-1.835, 6.943, 21.062], [-3.172, 10.718, 21.093], [-0.506, 3.182, 21.068], [-2.511, 4.584, 22.294], [-3.842, 8.353, 22.34], [2.821, 6.481, 22.309], [-0.508, 7.421, 23.425], [-5.85, 5.534, 23.453], [0.879, 3.643, 23.433], [-5.158, 7.854, 24.757], [1.483, 6.021, 24.674], [-3.836, 4.124, 24.667], [-2.485, 8.822, 24.698], [0.151, 1.315, 24.666], [-1.159, 5.037, 24.625]]}, "structure_relaxed_in_r2scan": {"lattice_angstrom": [[4.002, 5.66, 0.0], [-8.005, 5.66, 0.0], [-0.116, -2.887, 42.266]], "species": ["Sn", "Sn", "Sn", "Sn", "Sn", "Sn", "Pt", "Pt", "Pt", "Pt", "Pt", "Pt", "Be", "Be", "Te", "Be", "Be", "Te", "Te", "Te", "Be", "Te", "Te", "Be", "Be", "Be", "Be", "Be", "Te", "Te", "Te", "Te", "Te", "Te", "Be", "Be", "Be", "Te", "Te", "Te", "Be", "Be", "Be", "Te", "Te", "Te", "Be", "Be", "Be", "Te", "Te", "Te", "Be", "Be", "Be", "Te", "Te", "Te", "Be", "Be", "Be", "Te", "Te", "Te", "Be", "Be", "Be", "Te", "Te", "Te", "Be", "Be", "Be", "Te", "Te", "Te", "Be", "Be", "Be", "Be", "Be", "Be", "Te", "Te", "Te", "Te", "Te", "Be", "Be", "Te", "Be", "Pt", "Pt", "Pt", "Pt", "Pt", "Pt", "Sn", "Sn", "Sn", "Sn", "Sn", "Sn", "Pt", "Pt", "Pt", "Pt", "Pt", "Pt", "Sn", "Sn", "Sn", "Sn", "Sn", "Sn", "Pt", "Pt", "Pt", "Pt", "Pt", "Pt", "Sn", "Sn", "Sn", "Sn", "Sn", "Sn", "Pt", "Pt", "Pt", "Pt", "Pt", "Pt"], "cartesian_positions_angstrom": [[-0.364, 1.856, -16.387], [-1.68, 5.633, -16.294], [-3.02, 9.33, -16.292], [0.216, 8.37, -15.2], [1.609, 4.593, -15.177], [-5.134, 6.501, -15.19], [0.891, 2.302, -13.971], [-1.73, 1.441, -14.024], [-3.003, 5.321, -14.004], [-1.761, 9.687, -13.93], [-4.352, 8.623, -13.807], [-0.34, 6.084, -13.797], [-1.463, 3.671, -13.456], [-2.262, 7.449, -13.471], [-3.898, 11.051, -12.65], [1.018, 7.548, -12.209], [-5.847, 8.492, -12.1], [-4.032, 4.092, -11.858], [0.152, 4.278, -11.778], [-2.018, 7.072, -10.078], [-7.964, 5.806, -10.095], [-5.899, 7.143, -10.026], [1.953, 7.048, -9.963], [-3.95, 5.656, -9.911], [-0.069, 5.708, -9.758], [-2.019, 8.437, -8.053], [-5.956, 8.522, -7.996], [-2.031, 2.84, -7.982], [-3.966, 9.948, -8.1], [-4.027, 4.22, -7.971], [-0.004, 4.192, -7.927], [-2.001, 7.075, -6.004], [-6.004, 7.075, -6.004], [-2.001, 1.415, -6.004], [-4.002, 5.66, -6.004], [-8.005, 5.66, -6.004], [0.0, 5.66, -6.004], [-4.002, 4.245, -4.002], [-4.002, 9.905, -4.002], [0.0, 4.245, -4.002], [-2.001, 8.49, -4.002], [-6.004, 8.49, -4.002], [-2.001, 2.83, -4.002], [-2.001, 7.075, -2.001], [-6.004, 7.075, -2.001], [-2.001, 1.415, -2.001], [-4.002, 5.66, -2.001], [-8.005, 5.66, -2.001], [0.0, 5.66, -2.001], [-4.002, 4.245, 0.0], [-4.002, 9.905, 0.0], [0.0, 4.245, 0.0], [-2.001, 8.49, 0.0], [-6.004, 8.49, 0.0], [-2.001, 2.83, 0.0], [-2.001, 7.075, 2.001], [-6.004, 7.075, 2.001], [-2.001, 1.415, 2.001], [-4.002, 5.66, 2.001], [-8.005, 5.66, 2.001], [0.0, 5.66, 2.001], [-4.002, 4.245, 4.002], [-4.002, 9.905, 4.002], [0.0, 4.245, 4.002], [-2.001, 8.49, 4.002], [-6.004, 8.49, 4.002], [-2.001, 2.83, 4.002], [-2.001, 7.075, 6.004], [-6.004, 7.075, 6.004], [-2.001, 1.415, 6.004], [-4.002, 5.66, 6.004], [-8.005, 5.66, 6.004], [0.0, 5.66, 6.004], [-4.011, 4.22, 7.971], [-4.023, 9.881, 7.973], [0.04, 4.273, 8.071], [-1.972, 2.882, 7.972], [-2.022, 8.488, 7.989], [-6.009, 8.428, 8.057], [-4.085, 5.676, 9.889], [-3.973, 11.346, 9.91], [0.036, 5.802, 10.016], [-2.047, 7.034, 9.971], [2.077, 7.164, 9.977], [-6.03, 7.075, 10.093], [-4.072, 9.738, 11.787], [-4.15, 4.18, 11.926], [-1.996, 2.811, 12.033], [-2.084, 8.281, 12.099], [0.078, 5.324, 12.543], [-6.449, 7.358, 13.457], [-0.466, 2.968, 13.724], [2.193, 3.89, 13.834], [-4.507, 5.986, 13.895], [-1.81, 6.837, 13.904], [0.827, 7.777, 13.871], [-7.171, 5.266, 13.965], [-3.78, 8.27, 15.069], [-2.558, 4.444, 15.07], [2.795, 6.441, 15.088], [0.916, 3.611, 16.189], [-5.813, 5.572, 16.23], [-0.514, 7.438, 16.236], [-3.853, 4.128, 17.487], [-5.146, 7.883, 17.54], [1.5, 6.003, 17.45], [-1.152, 5.005, 17.338], [-2.519, 8.849, 17.443], [0.161, 1.307, 17.485], [-1.851, 2.713, 18.694], [-3.118, 6.463, 18.71], [-4.501, 10.264, 18.716], [0.147, 5.518, 19.787], [-1.208, 9.294, 19.83], [-6.514, 7.407, 19.858], [-4.512, 5.991, 21.085], [2.166, 4.11, 21.069], [0.823, 7.893, 21.047], [-1.838, 6.926, 21.082], [-3.185, 10.717, 21.105], [-0.507, 3.177, 21.069], [-2.512, 4.572, 22.314], [-3.853, 8.343, 22.353], [2.8, 6.477, 22.327], [-0.498, 7.437, 23.435], [-5.86, 5.542, 23.457], [0.876, 3.652, 23.434], [-5.155, 7.852, 24.776], [1.478, 6.021, 24.708], [-3.847, 4.126, 24.688], [-2.503, 8.833, 24.71], [0.154, 1.326, 24.666], [-1.156, 5.055, 24.642]]}}], "notes_on_the_results": {"notes": ["the search could add or remove atoms at the chemical potentials given, as if from a reservoir, and the interface energy includes what that gained; had the two crystals been their only source, with pure elements left over, the same cells would give 1.36 J/m², or less if those elements reacted in turn"]}, "run_times": ["structure search with the learned potential PET-MAD, 2 runs (90 to 133 atoms): 540 to 848 s each on 16 vCPUs (AMD EPYC).", "r²SCAN relaxation in our DFT code, 2 runs (90 to 133 atoms): 94 to 174 s each on 16 vCPUs (AMD EPYC).", "r²SCAN single point in our DFT code (90 atoms): 451 s on 16 vCPUs (Intel Xeon).", "r²SCAN single point in our DFT code (133 atoms): 324 s on 16 vCPUs (Intel Xeon)."]}